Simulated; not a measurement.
{"formula": "LaVO4", "space_group": "I4_1/amd", "property": "lattice thermal conductivity", "of": {"temperature_K": 300}, "method": {"name": "the phonons' Boltzmann equation with three-phonon, four-phonon and isotope scattering, and wave-like tunnelling between branches, on forces from r²SCAN", "program": "The DFT code, phono3py 4.13 and FourPhonon 1.3, with our own scripts for the force constants", "known_error": "In our test of r²SCAN near 300 K on 44 crystals that are bonded in three dimensions, it lay typically 13% above single crystals' measured values and 50% above polycrystals', and one in ten was off by a factor of 2."}, "notes": ["The crystal is taken as perfectly ordered, and any mixing of its elements on one kind of site, as in a solid solution, would usually lower the conductivity, and greatly if their masses differ widely.", "The conductivity is a mean over directions, for the perfect lattice as it is at 0 K, whether or not that survives to this temperature.", "The force constants were fitted to the forces in 76 randomly displaced supercells, with Born charges found by perturbation theory with r²SCAN.", "The strongest bonds set the cubic forces' share, which says little of a loosely held atom.", "The carriers' medians are weighted by the heat that each mode carries, and that of the free path needn't be the product of the other two. These medians follow whichever modes still carry the heat, so more scattering can raise them.", "Branches are counted from the lowest at each wavevector.", "The phonons' mesh has 686 wavevectors, and a listed mode's share of the heat is that of all its equivalent wavevectors together. The modes nearest Γ also stand for the longer waves that the mesh misses, so their shares, and those of the lowest frequencies, depend on the mesh.", "Tunnelling between branches is in the conductivity, and is left out of the shares of the heat and of the medians. Tunnelling isn't calculated again for any figure in grains, with one isotope or without four-phonon scattering.", "The grains' walls are taken to scatter every phonon.", "Wavevectors q are in the reciprocal axes of the conventional cell.", "The remaining notes are on the crystal's structure and ground state.", "In our tests on thirteen oxides of pentavalent V, the gap in r²SCAN was from 13% narrower than the measured one to 30% wider, and more often wider."], "structure": {"origin_choice": 2, "cell": {"a": 7.468, "c": 6.542}, "sites": [["La", "4a", 0, 0.75, 0.125], ["V", "4b", 0, 0.25, 0.375], ["O", "16h", 0, 0.0731, 0.2087]], "relaxed_in": "r²SCAN", "starting_structure": "a calculated one from the Materials Project"}, "values": {"conductivity_W_per_m_K": 8.0, "conductivity_by_axis_W_per_m_K": {"a": 7.1, "b": 7.1, "c": 9.9}, "isotopically_pure_conductivity_W_per_m_K": 8.1, "conductivity_in_100_nm_grains_W_per_m_K": 5.5, "lattice_thermal_diffusivity_mm2_per_s": 3.9, "isochoric_heat_capacity_MJ_per_m3_K": 2.06, "heat_carriers": {"median_free_path_nm": 37, "median_speed_km_per_s": 3.4, "median_lifetime_ps": 10, "percent_of_heat_capacity_that_carries_half_the_heat": 1.7}, "frequency_below_which_heat_is_carried_cm-1": {"50%": 60, "90%": 162}, "percent_of_heat_by_frequency_cm-1": {"0 to 50": 37, "50 to 100": 40, "100 to 150": 11, "150 to 200": 6, "200 to 250": 0, "250 to 300": 1, "300 to 350": 2, "over 350": 3}, "percent_of_heat_by_branch": {"1": 35, "2": 26, "3": 17, "4": 2, "5": 2, "6": 2, "7 to 36": 16}, "modes_that_carry_the_most_heat": [{"branch": 3, "at": "q = (1/7, 0, 1/7)", "equivalent_wavevectors": 8, "frequency_cm-1": 65, "speed_km_per_s": 6.9, "lifetime_ps": 14, "percent_of_heat": 3.7}, {"branch": 2, "at": "q = (1/7, 0, 0)", "equivalent_wavevectors": 4, "frequency_cm-1": 18, "speed_km_per_s": 2.7, "lifetime_ps": 130, "percent_of_heat": 2.9}, {"branch": 1, "at": "q = (1/7, 0, 1/7)", "equivalent_wavevectors": 8, "frequency_cm-1": 22, "speed_km_per_s": 2.6, "lifetime_ps": 75, "percent_of_heat": 2.9}, {"branch": 3, "at": "q = (1/7, 1/7, 1/7)", "equivalent_wavevectors": 8, "frequency_cm-1": 70, "speed_km_per_s": 6.5, "lifetime_ps": 13, "percent_of_heat": 2.7}, {"branch": 3, "at": "q = (1/7, 0, 0)", "equivalent_wavevectors": 4, "frequency_cm-1": 41, "speed_km_per_s": 6.2, "lifetime_ps": 21, "percent_of_heat": 2.3}, {"branch": 1, "at": "q = (2/7, 1/7, 1/7)", "equivalent_wavevectors": 16, "frequency_cm-1": 43, "speed_km_per_s": 4.2, "lifetime_ps": 16, "percent_of_heat": 2.2}, {"branch": 2, "at": "q = (2/7, 1/7, 0)", "equivalent_wavevectors": 8, "frequency_cm-1": 42, "speed_km_per_s": 5.5, "lifetime_ps": 17, "percent_of_heat": 2.1}, {"branch": 2, "at": "q = (1/7, 0, 1/7)", "equivalent_wavevectors": 8, "frequency_cm-1": 39, "speed_km_per_s": 4.2, "lifetime_ps": 21, "percent_of_heat": 2.0}], "heat_capacity_weighted_anharmonic_linewidth_percent_of_frequency": 1.8, "cubic_forces_at_classical_thermal_displacements_percent_of_harmonic": 14, "four_phonon_percent_of_heat_carrying_phonons_scattering": 8, "tunnelling_percent_of_conductivity": 4}, "ground_state": {"method": "r²SCAN", "program": "dft", "energy_above_hull_meV_per_atom": 0, "magnetic_order": "none"}, "notes_on_the_results": {"notes": ["The conductivity would be 11% higher without four-phonon scattering, and 2% higher in the relaxation-time approximation.", "Our own correction for the longest sound waves, which phono3py's mesh samples poorly, gives 10% of the conductivity.", "A separate calculation of its harmonic spectrum, by frozen waves, found no imaginary mode at its own wavevectors."]}, "run_times": {"this_property": ["Drawing of randomly displaced supercells: 1 s on 4 vCPUs (AMD EPYC).", "r²SCAN single point, 58 runs: from 11 s (36 atoms, 4 k-points) to 87 s (60 atoms, 4 k-points) on 4 vCPUs, summing to 32 min.", "r²SCAN single point, 22 runs: from 9 s (48 atoms, 2×2×2 k-mesh) to 37 s (60 atoms, 9 k-points) on 16 vCPUs, summing to 8.5 min.", "r²SCAN DFPT permittivity and Born charges with their ground state (12 atoms, 45 k-points): 54 s on 4 vCPUs (AMD EPYC).", "phono3py and FourPhonon, phonon Boltzmann transport with three-phonon scattering and randomly sampled four-phonon processes, after a fit of force constants to given forces (12 atoms, 686 three-phonon q-points): 2.5 min on 16 vCPUs (Intel Xeon).", "Together these used 5.1 vCPU-hours."]}}